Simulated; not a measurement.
{"formula": "RbRhTeO6", "space_group": "P312", "property": "magnetocrystalline anisotropy and orbital moments", "method": {"name": "r²SCAN with spin–orbit coupling, in the projected form, by second variation, and then self-consistently", "program": "dft", "known_error": "Our tests hardly cover such a crystal, and so don't give its error. r²SCAN has no unique form for spins that can tilt. On 60 random magnets with small cells, in the DFT code but with older PAW data and coarser k-meshes, the spin–orbit part in its multicollinear form, which we trust less, differed from the projected form's by a median of 21%, and had the other sign for 6."}, "notes": ["These values belong to the calculated collinear order, which may well not be the real one, and another order would have others.", "With 4d and 5d ions we have set three insulators against measurements, whose sizes are uncertain by a factor of two or three. For SrRu₂O₆ and NaOsO₃ r²SCAN gave the measured easy axis, but a smaller size, by up to about five times, or fifteen with canting left out. For (NH₄)₂ReF₆, with rubidium standing in for its ammonium, it gave about twice the size that a powder's susceptibility suggests, and the other sign.", "The anisotropy is for 0 K, and includes the dipolar energy. We haven't tested the orbital moments against measurements.", "The remaining notes are on the crystal's structure and ground state.", "The magnetic orders were compared without spin–orbit coupling, which is strong on Rh, and can change which is lowest.", "r²SCAN can choose the wrong magnetic order, or give one to a crystal that really has none."], "caution": "The crystal's structure or ground state is in some doubt; see the notes after the results.", "values": {"anisotropy_constant_MJ_per_m3": -4.87, "anisotropy_energy_meV_per_magnetic_atom": -4.5, "easy_plane_at_right_angles_to": "c", "direction_is_clear_of_the_known_error": null, "orbital_moments_μB": {"spins along c": {"Rh": 0.007, "O": 0.006}, "spins along a": {"Rh": 0.054, "O": 0.006}}}, "structure": {"cell": {"a": 5.2, "c": 6.361}, "sites": [["Rb", "1a", 0, 0, 0], ["Rh", "1d", "1/3", "2/3", 0.5], ["Te", "1f", "2/3", "1/3", 0.5], ["O", "6l", 0.3897, 0.0018, 0.6734]], "relaxed_in": "r²SCAN", "starting_structure": "a calculated one from the Alexandria database"}, "ground_state": {"method": "r²SCAN", "program": "dft", "energy_above_hull_meV_per_atom": 50, "magnetic_order": "antiferromagnetic"}, "notes_on_the_results": {"notes": ["In the calculated order, spins are opposed in 2/3 of the Rh–Rh pairs at 5.20 Å and in none at 6.36 Å. The real crystal's pattern can be another.", "These values may be far off, even in sign, since it is an insulator whose Rh has 3 of one spin's d orbitals, and 1 of the other's, over 80% full. If its 4d or 5d ion has four d electrons, as its orbitals' occupations suggest, spin–orbit coupling may really cancel the moment.", "Spin–orbit coupling is added to the collinear state by second variation, and then self-consistently. In r²SCAN the spin moments within atomic spheres are Rh ±0.87, O ±0.12 μB. Without spin–orbit coupling, and on a rough k-mesh, the gap is about 0.5 eV. With the coupling, the narrowest in the self-consistent runs is 0.47 eV.", "The spins come out lying in the plane at right angles to c. Along c they cost 4.53 meV per magnetic atom more, so K = −4.87 MJ/m³. Within the plane, a is easier than [120] by 0.08 meV per magnetic atom. The order has less symmetry than the crystal, and this is for the domain whose spins are reversed by the shortest step along [110] and kept by that along a.", "In meV per magnetic atom, the energy along a less that along c is made of −4.55 from spin–orbit coupling in second variation, +0.02 from making it self-consistent and +0.00 from the dipolar fields between the atoms (without a sample's shape). Half the change in each element's spin–orbit energy is Rb +0.02, Rh −5.16, Te +0.19, O +0.07. That splits what two elements cause together equally between them, and would add up to the first part if second order were exact.", "Orbital moments are means over a site's atoms, projected on orthogonalised (Löwdin) atomic orbitals, in second variation, and positive where parallel to the atom's spin.", "The dipolar part is summed over the spin density of the run without spin–orbit coupling. It leaves out each atom's field on itself, taking an atom to be all the points that lie nearest to it.", "In its projected form, r²SCAN sees the spin density only along the direction that is being tested, so a tilt of the spins away from that direction has no exchange field.", "The finest k-mesh has 480 points, with a smearing of 0.05 eV. The directions are compared by their free energies at that smearing. The PAW data and the cutoff, of 594 eV, are the defaults of the DFT code.", "The remaining notes are on the crystal's structure and ground state.", "Without a U, the gap in r²SCAN of a compound with moments on an open d shell can be several times too narrow."]}, "run_times": {"this_property": ["r²SCAN single point (18 atoms, 60 k-points, spin-polarised): 25 s on 16 vCPUs (Intel Xeon).", "NumPy and SciPy, dipolar sum over the spin density: 9 s on 16 vCPUs (Intel Xeon).", "r²SCAN single point with force-theorem magnetic anisotropy, continued from the converged state (18 atoms, 60 k-points, 480-point k-mesh for the non-self-consistent bands, spin-polarised): 3.5 min on 16 vCPUs (Intel Xeon).", "r²SCAN+SOC single point, 4 runs (18 atoms, 480 k-points, non-collinear): 2.6 to 2.9 min each on 16 vCPUs (Intel Xeon), summing to 11 min.", "Together these used 4.0 vCPU-hours."]}}